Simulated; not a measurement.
{"formula": "Tl2InAlSe4", "space_group": "C2", "property": "spin–orbit splittings at the band edges", "method": {"name": "r²SCAN with spin–orbit coupling", "program": "dft", "known_error": "In our tests on 11 semiconductors with no atom heavier than tellurium, r²SCAN's split-off energies were typically 5% under the measured ones (in Carrier and Wei, arXiv:cond-mat/0403409), while its gaps are usually too narrow, and its spin splittings have had only one test against measurement (Sakano et al., arXiv:1205.3005)."}, "notes": ["The bands, and so the gap, were made self-consistent with spin–orbit coupling, with no atom moved.", "Coordinates of k are in the reciprocal axes of the conventional cell.", "The remaining notes are on the crystal's structure and ground state.", "The gap in r²SCAN+rVV10 is typically 20 to 30% too narrow, by our tests.", "With spin–orbit coupling a gap in r²SCAN+rVV10 is usually too narrow, so it needn't be nearer the real one than the gap without."], "structure": {"cell": {"a": 9.977, "b": 8.691, "c": 7.342, "beta": 132.6}, "sites": [["Tl", "2a", 0, 0, 0], ["Tl", "2b", 0, 0.7509, 0.5], ["In", "2a", 0, 0.5356, 0], ["Al", "2b", 0, 0.2885, 0.5], ["Se", "4c", 0.1743, 0.423, 0.4361], ["Se", "4c", 0.2299, 0.1802, 0.9043]], "relaxed_in": "r²SCAN+rVV10", "starting_structure": "a calculated one from the Alexandria database"}, "values": {"r²SCAN_gap_without_the_coupling_eV": 2.06, "r²SCAN_gap_with_the_coupling_eV": 1.85, "valence_top_at": "near k = (0, 0.71, 0)", "conduction_bottom_at": "near k = (0.42, 0, 0.03)", "valence_spin_splitting_meV": 6, "conduction_spin_splitting_meV": 250}, "ground_state": {"method": "r²SCAN+rVV10", "program": "dft", "energy_above_hull_meV_per_atom": 61, "magnetic_order": "none"}, "notes_on_the_results": {"notes": ["Without the coupling, neither edge is a threefold level that lies clear of the other bands, so no split-off energy is given.", "Spins at the valence edge: the band's two branches lie 5.8 meV apart. The edge is a valley away from the k-points at which time reversal makes them meet, so it has no linear coefficient. Of such points the band comes nearest to the edge at the zone-boundary point k = (0, 1, 0), 159 meV lower, near which its branches part by 2αk, with α of 0.13 eV Å roughly along [1 0 0], 0.10 along [0 1 0], and next to nothing at right angles to both.", "Spins at the conduction edge: the band's two branches lie 247 meV apart, with their spins roughly along [3 0 1]. The edge is a valley away from the k-points at which time reversal makes them meet, so it has no linear coefficient. Of such points the band comes nearest to the edge at the zone-boundary point k = (1, 0, −0.5), 258 meV higher, near which its branches part by 2αk, with α of 1.71 eV Å along [2 0 −1], 0.29 roughly along [2 0 3], and 0.18 at right angles to both."]}, "run_times": {"this_property": ["r²SCAN single point, 2 runs (8 atoms): 9 s (45 k-points) and 40 s (180 k-points) on 4 vCPUs (Intel Xeon).", "r²SCAN single point with band energies, 3 runs (8 atoms, 45 k-points): from 23 s (bands at 40 k-points) to 51 s (bands at 82 k-points) on 4 vCPUs (Intel Xeon), summing to 98 s.", "r²SCAN+SOC single point with band energies (8 atoms, 45 k-points, with a search for the band edges over many further k-points): 39 s on 16 vCPUs (Intel Xeon).", "Together these used 20 vCPU-minutes."]}}